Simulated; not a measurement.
{"formula": "Sr3MnHf2O9", "space_group": "P-3m1", "property": "magnetocrystalline anisotropy and orbital moments", "method": {"name": "r²SCAN with spin–orbit coupling, in the projected form, by second variation", "program": "dft", "known_error": "On insulators with first-row d³ or high-spin d⁵ ions in our tests, it missed the measured anisotropy by up to 0.35 meV per magnetic atom. On eight of those in the DFT code, second variation missed by up to 0.13 meV, which was half of that crystal's measured value, and gave the wrong sign for one with a tiny anisotropy. r²SCAN has no unique form for spins that can tilt. On 60 random magnets with small cells, in the DFT code but with older PAW data and coarser k-meshes, the spin–orbit part in its multicollinear form, which we trust less, differed from the projected form's by a median of 21%, and had the other sign for 6. In the projected form, second variation came within 10% of self-consistent runs for 56 of the 58 of those that had both."}, "notes": ["These values belong to the calculated collinear order, which may well not be the real one, and another order would have others.", "Spin–orbit coupling is added to the collinear state by second variation. In r²SCAN the spin moments within atomic spheres are Mn ±2.49 μB. This calculation leaves out the U, so its moments and gap differ from the ground state's. Without spin–orbit coupling, and on a rough k-mesh, the gap is about 2.9 eV.", "With so heavy an element, second variation can be a third off a self-consistent result.", "The anisotropy is for 0 K, and includes the dipolar energy. We haven't tested the orbital moments against measurements.", "The remaining notes are on the crystal's structure and ground state.", "In our tests on oxides, the gap in r²SCAN with a U missed measured ones by 0.5 eV on average, and was about as often too wide as too narrow.", "r²SCAN+U can choose the wrong magnetic order, or give one to a crystal that really has none."], "structure": {"cell": {"a": 5.658, "c": 6.942}, "sites": [["Sr", "1a", 0, 0, 0], ["Sr", "2d", "1/3", "2/3", 0.3374], ["Mn", "1b", 0, 0, 0.5], ["Hf", "2d", "1/3", "2/3", 0.8236], ["O", "3e", 0.5, 0, 0], ["O", "6i", 0.1594, 0.8406, 0.6571]], "relaxed_in": "r²SCAN+U (U = 1.7 eV on Mn)", "starting_structure": "a calculated one from the Alexandria database"}, "values": {"anisotropy_constant_MJ_per_m3": 0.0082, "anisotropy_energy_meV_per_magnetic_atom": 0.0098, "easy_axis": "[−0.14 −0.29 1]", "hard_axis": "[0.50 1 0.14]", "direction_is_clear_of_the_known_error": false, "orbital_moments_μB": {"spins along [−0.14 −0.29 1]": {"Mn": -0.021}, "spins along a": {"Mn": -0.021}}}, "ground_state": {"method": "r²SCAN+U", "program": "dft", "energy_above_hull_meV_per_atom": 18, "magnetic_order": "antiferromagnetic"}, "notes_on_the_results": {"notes": ["In the calculated order, spins are opposed in 2/3 of the Mn–Mn pairs at 5.66 Å and in none at 6.94 Å. The real crystal's pattern can be another.", "The easiest direction comes out as [−0.14 −0.29 1]. Spins along a cost 0.0098 meV per magnetic atom more, and along [0.50 1 0.14], the hardest, 0.0360. The barrier between the first two is K = 0.0082 MJ/m³. K is less than semilocal functionals usually miss by in an insulator, so which direction is easier isn't settled. The order has less symmetry than the crystal, and this is for the domain whose spins are reversed by the shortest step along [110] and kept by that along a.", "In meV per magnetic atom, the energy along a less that along [−0.14 −0.29 1] is made of +0.0116 from spin–orbit coupling in second variation and −0.0018 from the dipolar fields between the atoms (without a sample's shape). Half the change in each element's spin–orbit energy is Sr −0.0002, Mn +0.0118, Hf +0.0001, O +0.0000. That splits what two elements cause together equally between them, and would add up to the first part if second order were exact.", "Orbital moments are means over a site's atoms, projected on orthogonalised (Löwdin) atomic orbitals, in second variation, and positive where parallel to the atom's spin.", "The dipolar part is summed over the spin density of the run without spin–orbit coupling. It leaves out each atom's field on itself, taking an atom to be all the points that lie nearest to it. With touching spheres as the atoms, it would be −0.0013 meV per magnetic atom, in place of −0.0018.", "In its projected form, r²SCAN sees the spin density only along the direction that is being tested, so a tilt of the spins away from that direction has no exchange field.", "The finest k-mesh has 192 points, with a smearing of 0.05 eV. The directions are compared by their free energies at that smearing. The PAW data and the cutoff, of 594 eV, are the defaults of the DFT code."]}, "run_times": {"this_property": ["r²SCAN single point (30 atoms, 24 k-points, spin-polarised): 48 s on 8 vCPUs (Intel Xeon).", "NumPy and SciPy, dipolar sum over the spin density: 40 s on 8 vCPUs (Intel Xeon).", "r²SCAN single point with force-theorem magnetic anisotropy, continued from the converged state, 2 runs (30 atoms, 24 k-points, spin-polarised): 2.9 min and 9.7 min (192-point k-mesh for the non-self-consistent bands) on 8 vCPUs (Intel Xeon).", "Together these used 1.9 vCPU-hours."]}}